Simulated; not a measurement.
{"formula": "Pd2ZrIn", "space_group": "Fm-3m", "property": "relaxed structure and ground state", "method": {"name": "revPBE", "program": "dft", "in_general": "The crystal is relaxed with density functional theory in a plane-wave PAW code, using revPBE, a GGA functional, with spin. DFT starts from a learned potential's guess (PET-MAD or PET-OMat) where that lies near the starting structure, and from the starting structure too where the guess goes far. A few collinear magnetic orders are tried wherever a moment survives, and the relaxation keeps the starting symmetry unless such an order lowers it. All this is at 0 K, for perfectly ordered crystals, without zero-point energy, spin–orbit coupling, a Hubbard U or long-range dispersion forces."}, "structure": {"cell": {"a": 6.666}, "sites": [["Pd", "8c", 0.25, 0.25, 0.25], ["Zr", "4a", 0, 0, 0], ["In", "4b", 0.5, 0.5, 0.5]], "relaxed_in": "revPBE", "starting_structure": "a calculated one from the Materials Cloud three-dimensional crystals database, as copied in the data set Massive Atomic Diversity", "before_relaxation": {"space_group": "Fm-3m", "cell": {"a": 6.531}, "sites": [["Pd", "8c", 0.25, 0.25, 0.25], ["Zr", "4a", 0, 0, 0], ["In", "4b", 0.5, 0.5, 0.5]]}}, "values": {"volume_Å3_per_atom": 18.51, "density_g_per_cm3": 9.39, "formation_energy_eV_per_atom": -0.679, "band_gap_eV": 0.0, "magnetic_order": "none"}, "notes_on_the_results": {"notes": ["Relaxed Pd₂ZrIn: space group Fm-3m, 4 atoms in the primitive cell, 18.51 Å³ per atom, 9.39 g/cm³", "Neighbours: Pd has 4 In at 2.89 Å, 4 Zr at 2.89 Å and 6 Pd at 3.33 Å. Zr has 8 Pd at 2.89 Å and 6 In at 3.33 Å. In has 8 Pd at 2.89 Å and 6 Zr at 3.33 Å.", "Formation energy: −0.679 eV per atom, from fcc Pd (space group Fm-3m, ferromagnetic in revPBE, unlike the real metal), hcp Zr (space group P6_3/mmc) and tetragonal In (space group I4/mmm).", "Magnetism: no moments. No lower state came from starting with parallel or opposed spins.", "Band gap (revPBE): none, so it is a metal. The density of states at the Fermi level, averaged over about 0.1 eV, is 0.73 per eV per atom."]}, "run_times": {"this_calculation": ["revPBE single point, 8 runs: from 3 s (4 atoms, 432 k-points, spin-polarised, light settings) to 6 s (8 atoms, 256 k-points, spin-polarised, light settings) on 4 vCPUs (AMD EPYC), summing to 32 s.", "revPBE relaxation, 2 runs (4 atoms): 5 s (14×14×14 k-mesh, 2 steps) and 7 s (8×8×8 k-mesh, 5 steps) on 4 vCPUs (AMD EPYC).", "revPBE single point with band energies (4 atoms, 9×9×9 k-mesh, bands at 108 k-points): 4 s on 4 vCPUs (AMD EPYC).", "Together these used 3.2 vCPU-minutes."]}}